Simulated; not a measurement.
{"formula": "Ti4GeSi7", "space_group": "P-1", "property": "dilute substitutional solute", "of": {"solute": "P"}, "method": {"name": "r²SCAN supercell, relaxed in a fixed cell and corrected for its strain", "program": "dft", "known_error": "In pure non-magnetic metals, plain r²SCAN missed 22 measured heats of solution by 0.13 eV on average and up to 0.5, 32 changes of volume by 0.6 Å³ and up to 3.8, with transition metals' the worst, and 18 bindings with a vacancy by 0.07 eV and up to 0.2, and all three heats at saturation were 0.3 to 0.7 eV too high; no compound was checked."}, "notes": ["One atom of P took the place of one of Ge or Si or Ti in a supercell of 96 atoms that repeats every 11.2 Å, and the atoms were relaxed in the fixed cell. Each of 12 unlike sites was calculated.", "No site between the atoms was calculated. Each relaxation kept its starting symmetry, so a lower form with less would have been missed. Zero-point motion and the entropy of vibrations are left out.", "An element's sites are numbered in the order in which the structure lists them."], "values": {"replaces": "Ge", "heat_of_solution_from_its_element_eV": -0.37, "chemical_potential_of_the_replaced_atom_for_that_heat_from_its_element_eV": 0.0, "heat_of_solution_at_saturation_eV": 0.71, "change_of_volume_Å3_per_solute_atom": -3.6}, "structure": {"cell": {"a": 7.152, "b": 7.91, "c": 7.931, "alpha": 89.77, "beta": 63.2, "gamma": 63.12}, "sites": [["Ti", "2i", 0.0044, 0.2903, 0.4467], ["Ti", "2i", 0.2472, 0.7085, 0.0511], ["Ti", "2i", 0.2579, 0.29, 0.9482], ["Ti", "2i", 0.4922, 0.7085, 0.553], ["Ge", "2i", 0.0746, 0.3806, 0.7202], ["Si", "2i", 0.062, 0.9993, 0.6249], ["Si", "2i", 0.175, 0.6223, 0.7817], ["Si", "2i", 0.1875, -0.0003, 0.8752], ["Si", "2i", 0.3129, 0.9994, 0.1247], ["Si", "2i", 0.3279, 0.3776, 0.2205], ["Si", "2i", 0.4295, 0.6127, 0.2782], ["Si", "2i", 0.4366, 0.0002, 0.3748]], "relaxed_in": "r²SCAN", "starting_structure": "an ordered model of a disordered alloy, made by putting other elements into a structure from the Materials Project or the Crystallography Open Database and relaxing it with the learned potential PET-OMat"}, "ground_state": {"method": "r²SCAN", "program": "dft", "energy_above_hull_meV_per_atom": 21, "magnetic_order": "none"}, "notes_on_the_results": {"notes": ["Its heat of solution on Ge is −0.37 eV, counted from black P (space group Cmce; measured enthalpies usually start from red P or else from white P, which lies higher), so dissolving it gives off heat. That is for the growth of the host that favours the solute most, with a chemical potential, counted from the element at 0 K, of 0.00 eV for Ge, in equilibrium with solid TiSi₂ from the Materials Project and solid TiSi from the Materials Project. It would be −0.17 eV on Si6, −0.13 eV on Si2, −0.13 eV on Si5, −0.02 eV on Si1, −0.01 eV on Si4, −0.01 eV on Si7, 0.01 eV on Si3, 2.78 eV on Ti3, 2.78 eV on Ti1, 2.81 eV on Ti4 and 2.83 eV on Ti2, in the growth that favours each. At saturation the heat on Ge is 0.71 eV, with chemical potentials, counted from the elements at 0 K, of −1.09 eV for P and 0.00 eV for Ge, in equilibrium with elemental Ge, solid TiSi₂ from the Materials Project and solid TiP from the Materials Project. The higher that is, the less dissolves. The host lies 21 meV per atom above its competing phases, which set the chemical potentials. Its own atoms' are on average that much higher, and one element's may be several times that, which would shift the heats.", "Relaxing moves the nearest atoms: 2 Si by 0.02 Å outwards on average; 6 Ti by 0.05 Å inwards on average. By the cell's stress and the host's bulk modulus, each atom of P would shrink the crystal by 3.6 Å³, or 25% of a mean atom's volume. No moment was put on the solute."]}, "run_times": {"this_property": ["Choice of a supercell: 2 s on 16 vCPUs (AMD EPYC).", "r²SCAN single point, 27 runs: from 39 s (24 atoms, 400 k-points) to 6.2 min (96 atoms, 100 k-points) on 16 vCPUs (AMD EPYC), summing to 85 min.", "r²SCAN relaxation in a fixed cell, 24 runs (96 atoms, 12 k-points): from 56 s (4 steps) to 2.2 min (8 steps) on 16 vCPUs (AMD EPYC), summing to 32 min.", "Together these used 31 vCPU-hours.", "Its runs, timed or not, include those on the perfect crystal, but not any shared ones behind its elements' energies and its competing phases."]}}